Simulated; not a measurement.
{"formula": "Sc12ZnAl3", "space_group": "P4/mmm", "property": "Bader charges", "method": {"name": "r²SCAN, with Bader's analysis of the density", "program": "our DFT code", "known_error": "In our tests on over 100 crystals, our DFT code's and VASP's mean charges of an element differed by 0.01 e in the median, and by about 0.3 e at most, in perchlorates, where our DFT code's match a calculation with all the electrons."}, "notes": ["Sites are numbered by element in the order of the structure's list, and are given only where an element's atoms differ by 0.05 e or more.", "A Bader charge is not an oxidation state: in a salt it's usually smaller, and in an alloy it also counts how the atoms share the space.", "Our own script averages the atoms' charges, and gives any maximum of the density on a bond between two like atoms of a non-metal or metalloid to those atoms.", "Electrons between the atoms, as in an electride, count as an atom's unless the density has a maximum there.", "The remaining notes are on the crystal's structure and ground state.", "r²SCAN can give a metal moments that are too large, or that the real one lacks, and can choose the wrong order."], "caution": "The crystal's structure or ground state is in some doubt; see the notes after the results.", "values": {"mean_charges_e": {"Sc": 0.93, "Zn": -2.33, "Al": -2.38}, "charges_of_unlike_sites_e": {"Sc1": 0.89, "Sc2": 0.93, "Sc3": 0.95, "Sc4": 0.94, "Sc5": 0.93}, "mean_basin_volumes_Å3": {"Sc": 15.9, "Zn": 34.2, "Al": 36.7}, "electrons_outside_the_atoms_per_formula_unit": 1.71}, "structure": {"cell": {"a": 4.431, "c": 17.7}, "sites": [["Sc", "1a", 0, 0, 0], ["Sc", "1b", 0, 0, 0.5], ["Sc", "2g", 0, 0, 0.2481], ["Sc", "4i", 0, 0.5, 0.1236], ["Sc", "4i", 0, 0.5, 0.3745], ["Zn", "1c", 0.5, 0.5, 0], ["Al", "1d", 0.5, 0.5, 0.5], ["Al", "2h", 0.5, 0.5, 0.2481]], "relaxed_in": "r²SCAN", "starting_structure": "a calculated one from the Alexandria database"}, "ground_state": {"method": "r²SCAN", "program": "our DFT code", "energy_above_hull_meV_per_atom": 55, "magnetic_order": "ferromagnetic", "kind_of_order_is_decided_in_this_method": false}, "notes_on_the_results": {"notes": ["The density has maxima away from the nuclei, whose 1.71 electrons per formula unit belong to no atom.", "The basins leave out 3% of the cell, where the density is under 0.001 electrons per bohr³ or belongs to no atom.", "The remaining notes are on the crystal's structure and ground state.", "The magnetic order is undecided, since the lowest states are too close to rank with confidence."]}, "run_times": {"this_property": ["Our DFT code, r²SCAN single point with Bader charges (16 atoms, 768 k-points, spin-polarised): 91 s on 16 vCPUs (AMD EPYC)."]}}